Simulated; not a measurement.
{"formula": "Bi2MoO6", "space_group": "Pbca", "property": "elastic stiffness", "method": {"name": "r²SCAN, from the stresses under small strains with the atoms relaxed, at 0 K", "program": "dft", "known_error": "In our tests of r²SCAN on semiconductors and insulators without moments, the bulk modulus was typically 6% from the measured one (167 crystals), and the shear modulus 4%, mostly too high (57). The strained cells have tetrahedra with Blöchl's correction."}, "notes": ["The values leave out spin–orbit coupling.", "The remaining notes are on the crystal's structure and ground state.", "A real form can lie above another if it is made at high pressure or temperature. DFT can also misrank two forms, as r²SCAN puts rutile above anatase, and hcp Co above bcc."], "caution": "Some of these results are doubtful; see the notes after them.", "structure": {"cell": {"a": 5.352, "b": 16.7, "c": 5.354}, "sites": [["Bi", "8c", 0.033, 0.1725, 0.4792], ["Mo", "4a", 0, 0, 0], ["O", "8c", 0.0112, 0.61, 0.4302], ["O", "8c", 0.2143, 0.5166, 0.7861], ["O", "8c", 0.2284, 0.7502, 0.7439]], "relaxed_in": "r²SCAN", "starting_structure": "a calculated one from the Materials Project"}, "values": {"bulk_modulus_GPa": null, "shear_modulus_GPa": null, "young_modulus_GPa": null, "poisson_ratio": null, "elastically_stable": null, "elastic_constants_GPa": null, "density_g_per_cm3": 8.47}, "measured": ["Measured on Bi2MoO6 (γ, koechlinite, Pca21): density 8.26 g/cm³ (pycnometry).", "Measured on Bi2MoO6 (γ, Pca21): density 8.25 g/cm³ (X-ray density, X-ray diffraction)."], "ground_state": {"method": "r²SCAN", "program": "dft", "energy_above_hull_meV_per_atom": 57, "magnetic_order": "none"}, "notes_on_the_results": {"notes": ["A strain of about 1% moves atoms by up to 0.49 Å, too far for the stresses to be taken as linear in it, so there are no reliable elastic constants. The crystal is very soft along that motion, or unstable. Atoms of the site O2, counting that element's sites in the structure's order, move furthest, one of them roughly along [10−1], under the strain ε₃ = +1%, ε₆ = −1.5% (x along a and y in the plane of a and b).", "A linear fit to the stresses all the same gives, in GPa, C₁₁ = 139, C₁₂ = −10.5, C₁₃ = −3.1, C₂₂ = 111, C₂₃ = 40.5, C₃₃ = 176, C₄₄ = 52.1, C₅₅ = 95.2, C₆₆ = 15.2 (atoms relaxed under strains of about 1%, x along a and y in the plane of a and b). Hill's mean of those gives a bulk modulus of 51.5 GPa and a shear modulus of 49.0 GPa. These numbers may be far off, and don't count as results.", "The remaining notes are on the crystal's structure and ground state.", "The crystal lies 57 meV per atom above another structure of this formula, a measured one (COD 9011351) in space group Pca2_1.", "The ground state's band edges weren't searched for again with spin–orbit coupling, so its gap with that may be too wide.", "In r²SCAN, a gap as narrow as this crystal's is often half the real one, or less."]}, "run_times": {"this_property": ["r²SCAN relaxation in a fixed cell for the elastic constants, 6 runs (36 atoms, 676 k-points): from 2.7 min (11 steps) to 5.7 min (9 steps) on 16 vCPUs (Intel Xeon), summing to 22 min."]}}